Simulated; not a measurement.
{"formula": "Li2U3O7(PO4)2", "space_group": "I4_1/amd", "property": "surface energy and band edges", "of": {"face": "(1 0 1)", "termination": "O, with LiO at 0.16 Å beneath it as cut"}, "method": {"name": "r²SCAN on a slab", "program": "dft"}, "notes": ["The cut breaks 4.3 U–O (2.35 to 2.38 Å) and 2.1 Li–O (1.86 Å) bonds per nm², for the two new faces together.", "The slab is bare and stoichiometric. A learned potential (PET-OMat) chose its cut and starting positions, from which r²SCAN relaxed it, with its middle held.", "The values leave out spin–orbit coupling.", "The remaining notes are on the crystal's structure and ground state.", "Where empty 5f levels set the gap, that in r²SCAN can be far narrower than a hybrid functional's, and we haven't tested it against measurement.", "With spin–orbit coupling a gap in r²SCAN is usually too narrow, so it needn't be nearer the real one than the gap without."], "caution": "Some of these results are doubtful; see the notes after them.", "values": {"surface_energy_J_per_m2": null, "ionisation_energy_eV": null, "electron_affinity_eV": null}, "structure": {"origin_choice": 2, "cell": {"a": 7.146, "c": 25.244}, "sites": [["Li", "8e", 0, 0.25, 0.0605], ["U", "4a", 0, 0.75, 0.125], ["U", "8e", 0, 0.25, 0.2913], ["P", "8e", 0, 0.25, 0.1634], ["O", "4b", 0, 0.25, 0.375], ["O", "8e", 0, 0.25, 0.8049], ["O", "16h", 0, 0.0016, 0.7116], ["O", "16h", 0, 0.0788, 0.1266], ["O", "16h", 0, 0.0823, 0.5481]], "relaxed_in": "r²SCAN", "starting_structure": "a measured one from the Crystallography Open Database", "slab": {"atoms": 132, "thickness_A": 20.6, "surface_cell": {"a": 7.15, "b": 13.6, "gamma": 105.2}}}, "ground_state": {"method": "r²SCAN", "program": "dft", "energy_above_hull_meV_per_atom": 0, "magnetic_order": "none"}, "notes_on_the_results": {"notes": ["More than 3.5 Å below the face, neighbouring atoms move 0.7 Å against each other as the slab relaxes, so it may no longer be a piece of this crystal. So its figures are unreliable, and none is given as a value.", "The remaining notes are on the crystal's structure and ground state.", "The ground state's band edges weren't searched for again with spin–orbit coupling, so its gap with that may be too wide."], "on_the_method": {"known_error": "None applies, since it gives no value."}}, "run_times": {"this_property": ["The learned potential PET-OMat, first guess at the structure, which DFT may not use (44 atoms): 10 s on 4 vCPUs (AMD EPYC).", "The learned potential PET-OMat, screening and relaxations of candidate slabs, 4 runs: from 4.1 min (at most 128 atoms, 1 face) to 23 min (at most 200 atoms, 9 faces) on 16 vCPUs, summing to 38 min.", "r²SCAN relaxation in a fixed cell, 6 runs (cell with vacuum): from 35 s (44 atoms, 9 k-points, 7 steps) to 6.2 min (132 atoms, 8 k-points, 10 steps) on 16 vCPUs, summing to 15 min.", "r²SCAN single point, 4 runs (44 atoms): from 43 s (18 k-points) to 1.7 min (36 k-points) on 4 vCPUs (Intel Xeon), summing to 4.6 min.", "r²SCAN single point, 7 runs: from 35 s (132 atoms, 9 k-points, cell with vacuum) to 3.0 min (132 atoms, 8 k-points, cell with vacuum) on 16 vCPUs, summing to 8.8 min.", "r²SCAN single point with band energies, 3 runs (cell with vacuum): from 40 s (88 atoms, 9 k-points, bands at 16 k-points) to 4.0 min (132 atoms, 9 k-points, bands at 15 k-points) on 16 vCPUs, summing to 6.6 min.", "r²SCAN single point with band energies, 2 runs (44 atoms, bands at 1 k-point): 37 s (16 k-points) and 41 s (25 k-points) on 4 vCPUs (Intel Xeon).", "HSE06 single point with band energies (44 atoms, 25 k-points, bands at 2 k-points): 4.8 min on 32 vCPUs (Intel Xeon).", "HSE06 single point (44 atoms, 4 k-points, cell with vacuum): 7.4 min on 16 vCPUs (Intel Xeon).", "HSE06 single point (88 atoms, 3 k-points, cell with vacuum): 40 min on 32 vCPUs (AMD EPYC).", "HSE06 single point, with its SCF unconverged (88 atoms, 3 k-points, cell with vacuum): 2.0 min on 32 vCPUs (AMD EPYC).", "Together these used 46 vCPU-hours.", "These runs were for 3 cuts of its faces together."]}}